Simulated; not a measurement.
{"what": "the C 1s and O 1s XPS lines at a defect", "defect": "a dangling bond on O, backed by one Si", "passivant": "CH₃", "place": "4.0 Å into the amorphous SiO₂ from interface 1, Si(001) under SiO₂", "stack": "SiO₂ on Si(001)", "series": ["XPS lines: one dangling bond's passivants (at H141, a dangling bond on O, backed by one Si) in a stack of SiO₂ on Si(001), by the passivant", "XPS lines: CH₃ on the dangling bonds in a stack of SiO₂ on Si(001)"], "model": "The clean cell has 258 atoms and is 12.2 × 12.2 Å in the plane. It repeats 18 Å of Si and 12 Å of amorphous SiO₂, with no vacuum. In the plane the Si has r²SCAN's lattice constant (a = 5.444 Å). The film is one small, fully bonded network of about 2.3 g/cm³, which stands in for the glass. The channel's atoms with one, two and three bonds to O number 2, 6 and 2 at interface 1, and 4, 5 and 2 at interface 2. The cell is one of 48 networks that were annealed by switching bonds under a model of springs, with six H atoms on chosen sorts of site. The learned potential PET-MAD relaxed the lowest, and r²SCAN chose among eight for a low energy, a clean gap, a small field in the channel and a usual density. The cell was aged until 47 anneals and pushes with PET-MAD proposed nothing that r²SCAN put 0.01 eV lower. r²SCAN then relaxed its atoms and its period. A real interface has many local structures, and this is only one.", "method": "XPS binding energies by ΔSCF in VASP 6.6.1, with plane waves to 420 eV and PAW potentials, in the screened hybrid HSE06, the meta-GGA r²SCAN and the GGA PBEsol, each self-consistent. A binding energy is the total energy with one core electron taken from one atom, less the ground state's, with the atoms held. The valence electrons relax about the hole. The hole is spherical and has no spin, and the other core electrons are frozen, so there are no multiplets, spin–orbit splittings, satellites or widths. The structures were relaxed beforehand in our DFT code's HSE06. The runs have the one k-point (¼, ¼, ¼). The electron leaves the cell, and the hole's periodic images are removed by this study's own solution of Komsa and Pasquarello's model, with the layers' calculated optical permittivities. That leaves a lone hole at its nearest interface, with the thick layer on each side going on for ever, and with any layer of under 8.5 Å between them as it is. No layer has free carriers. The defect has the lowest form that a search found near its site, from starts that were built by rule or proposed by learned potentials. It's named as it was built, and its bonds show what it became. Only a few of the added and near atoms have a hole. Most near ones were picked for a bond to an added atom or for the largest change of their potential in our DFT code, so they aren't typical. Each charge has the spin that a search for lower electronic states found in our DFT code, and keeps it with the hole. Of the charges that stayed at the defect, those given are up to three that HSE06 has lowest as the Fermi level crosses the gap of Si, with the one at its top, and the neutral one of a bare O vacancy. None under −4 was tried, and those over +4 only for some impurities and added protons. The defect's own images are removed by that model too, with static permittivities, and its cell is lined up with the clean stack at the far atoms. The PAW files are C, H, O and Si_GW. VASP's warning from BRMIX comes once, as a charged cell's run starts from neutral atoms' densities, and is harmless there. Where mixing didn't settle, a run went on by direct minimisation, and any error from FEXCP is that first try's.", "known_errors": "Against measurements, this study's HSE06 values (r²SCAN's at metals) were off on average by 0.32 eV (28.4%) in 55 shifts of atoms at interfaces or defects (with the right sign in 50 of the 51 of 0.3 eV or more), 0.33 eV (12.1%) in 16 shifts between layers (with the right sign in 16 of the 16 of 0.3 eV or more) and 0.42 eV (42% of a typical shift of 1 eV) in 38 lines counted from another element's or from a metal's Fermi level. Our marks are 25% with nine right signs in ten for each of the first two groups, and 0.5 eV for the third. By those, the first misses. Without GeO₂'s values, whose miss led us to change Ge's PAW file, the first group was 0.29 eV (26.6%) off, and the first misses. 49 more measured values have no calculated one. A measured peak's assignment to a bonding is itself often inferred, and some were measured on another shell, as Ga's and Ge's 3d. Of the shifts in the first two groups, O's 12 were 0.50 eV (32.1%) off. As a test of the frozen core, HSE06's shifts between gas molecules were set against all-electron ΔSCF in PySCF: C 1s was, on average over 6 shifts, 0.09 eV (2%) off, mostly too large; O 1s was, on average over 15 shifts, 0.02 eV (1%) off. In r²SCAN, a cell of twice the area moved six shifts in three clean stacks by up to 0.04 eV (4% of a shift of 1 eV), and a 4 × 4 mesh of k-points by up to 0.01. A shift between two layers includes this model's interface dipole. Its error can only be judged from the band offsets, which have the functional's own error too. In our DFT code's HSE06 its barrier for holes from Si into amorphous SiO₂, as a mean over its interfaces, is 0.74 eV (17%) under the median of 4 laboratories' measurements. Over this study's defects the size checks average 0.02, 0.03 and 0.07 eV at charges 0, ±1 and ±2 (about 9, 3 and 6% of the initial-state changes), though far-reaching forms have none. At ±3 and ±4, where few have one, the correction for the defect's images averages 0.4 eV (25%). No higher charge has one, so those are the least sure. ", "conventions": "A shift is positive where the binding energy is higher, and counts from a layer's mean line in the clean stack: O 1s from that of the amorphous SiO₂. A mean line is that of the layer's regular inner atoms, with their mean initial state and the mean screening of up to three of them. A shift's initial-state part is that of the core's Kohn–Sham level in the ground state, and its final-state part is the rest, which comes from how the hole is screened. Each binding energy is calculated as a difference from the same line in a gas, and put on an absolute scale by the measured C 1s at 290.91 eV in CH₄ (as given in Huang, J. Chem. Theory Comput., 20, 7990, 2024) and O 1s at 539.9 eV in H₂O (as given in Huang, J. Chem. Theory Comput., 20, 7990, 2024). A shift uses no measured value. The valence edge of Si is its bulk's, at the layer's middle in the clean stack, in each functional's own bands, and a crystal's includes spin–orbit coupling. Its distance from this cell's last filled level is our DFT code's, with r²SCAN's for PBEsol. A measurement from the Fermi level is higher by that level's height over the edge. An IAO charge is an atom's charge in our DFT code's intrinsic atomic orbitals, in HSE06, without the hole. Atoms keep their numbers in the clean stack. A depth counts from the plane that divides two layers, which an interface's own atoms can lie on either side of. Both interfaces are Si(001) under SiO₂. Added atoms follow the last. A change is an atom's binding energy with the defect, less its own in the clean stack. Places in Å count from the defect's centre, with z across the layers.", "mean_lines_of_the_clean_stack": [{"line": "O 1s", "layer": "amorphous SiO₂", "inner_atoms": 42, "of_which_a_hole_counts_in_the_mean": 3, "shift_eV": "the zero", "O 1s binding energy from the valence edge of Si, eV": {"HSE06": 532.3, "r²SCAN": 532.63, "PBEsol": 532.79}, "standard_deviation_of_their_initial_state_shifts_in_PBEsol_eV": 0.1, "slope_of_the_layer's_initial_state_shifts_along_z_in_PBEsol_eV_per_nm": 0.11, "part of the line that is screening by the other layers, in the continuum model, eV": -0.22}], "the_same_atoms_in_the_clean_stack": [{"atom": "O140", "place": "3.8 Å into the amorphous SiO₂ from interface 1", "bonds_angstrom": {"H141": 0.96, "Si165": 1.611}, "bond_angles_degrees": [115], "iao_charge": -0.85, "O 1s shift, eV": {"HSE06": -0.11, "r²SCAN": -0.13, "PBEsol": -0.18}, "parts_of_PBEsol's_shift_eV": {"initial_state": -0.42, "final_state": 0.24}}, {"atom": "O251", "place": "2.2 Å into the amorphous SiO₂ from interface 1", "bonds_angstrom": {"Si149": 1.638, "Si131": 1.645}, "bond_angles_degrees": [128], "iao_charge": -0.91, "O 1s shift, eV": {"HSE06": -0.26, "r²SCAN": -0.28, "PBEsol": -0.26}, "parts_of_PBEsol's_shift_eV": {"initial_state": 0.35, "final_state": -0.61}}], "with_the_defect": [{"charge": "0", "net_spin_moment_mu_B": 0, "Fermi levels at which our DFT code's HSE06 has it lowest of the charges that stayed at the defect, in eV over the valence edge of Si where that layer comes nearest, in a gap of 1.13 eV": [0.0, 1.13], "place": "4.8 Å into the amorphous SiO₂ from interface 1", "new_bonds_angstrom": {"O140–C259": 1.42, "C259–H260": 1.08, "C259–H261": 1.09, "C259–H262": 1.08}, "atoms_with_a_hole": [{"atom": "C259", "which": "added", "place": "4.8 Å into the amorphous SiO₂ from interface 1", "bonds_angstrom": {"H262": 1.081, "H260": 1.085, "H261": 1.09, "O140": 1.419}, "iao_charge": -0.26, "C 1s binding energy from the valence edge of Si, eV": {"HSE06": 285.85, "r²SCAN": 286.12, "PBEsol": 286.16}}, {"atom": "O140", "which": "bonded to the added C", "place": "3.9 Å into the amorphous SiO₂ from interface 1", "bonds_angstrom": {"C259": 1.419, "Si165": 1.613}, "bond_angles_degrees": [121], "iao_charge": -0.68, "O 1s shift, eV": {"HSE06": -0.29, "r²SCAN": -0.3, "PBEsol": -0.26}, "parts_of_PBEsol's_shift_eV": {"initial_state": -0.22, "final_state": -0.04}, "change_eV": {"HSE06": -0.19, "r²SCAN": -0.17, "PBEsol": -0.08}, "parts_of_PBEsol's_change_eV": {"initial_state": 0.2, "final_state": -0.28}}, {"atom": "O251", "which": "4.1 Å from the defect's centre", "place": "2.1 Å into the amorphous SiO₂ from interface 1", "bonds_angstrom": {"Si149": 1.624, "Si131": 1.63}, "bond_angles_degrees": [129], "iao_charge": -0.9, "O 1s shift, eV": {"HSE06": -0.6, "r²SCAN": -0.61, "PBEsol": -0.59}, "parts_of_PBEsol's_shift_eV": {"initial_state": -0.03, "final_state": -0.56}, "change_eV": {"HSE06": -0.33, "r²SCAN": -0.33, "PBEsol": -0.32}, "parts_of_PBEsol's_change_eV": {"initial_state": -0.38, "final_state": 0.06}}], "near_atoms_angstrom": {"C259": [-0.01, 0.04, 0.04], "H262": [0.95, 0.52, 0.12], "H260": [-0.29, -0.31, 1.03], "H261": [-0.74, 0.77, -0.3], "O140": [0.1, -1.03, -0.88], "Si165": [-1.09, -2.11, -1.05], "O243": [-2.48, -1.43, -0.63], "H139": [0.57, 1.9, -2.22], "O223": [-2.64, 0.12, 1.51], "O241": [2.72, 1.16, -1.11], "O212": [-0.56, -2.4, 2.27], "Si138": [1.87, 2.37, -1.76], "O200": [-0.85, -3.42, -0.13], "Si152": [-3.47, -0.83, 0.48], "O192": [3.32, 0.38, 1.41], "Si167": [3.63, 0.22, -0.18], "O252": [3.36, -1.31, -0.6], "O249": [-0.01, 2.95, 2.2], "O237": [0.57, -0.54, 3.74], "O225": [-1.19, -2.62, -2.57], "O177": [1.67, 3.5, -0.6], "Si150": [-0.57, -1.69, 3.72], "O251": [2.06, -2.39, -2.68], "Si154": [-2.7, 0.33, 3.12], "Si149": [3.01, -2.67, -1.39]}, "PBEsol's initial-state changes of the near atoms' lines, with no hole, eV": {"O140 1s": 0.2, "Si165 2p": 0.08, "O243 1s": 0.05, "O223 1s": 0.07, "O241 1s": 0.01, "O212 1s": 0.16, "Si138 2p": 0.03, "O200 1s": 0.08, "Si152 2p": 0.02, "O192 1s": 0.05, "Si167 2p": -0.01, "O252 1s": -0.08, "O249 1s": 0.1, "O237 1s": 0.11, "O225 1s": 0.08, "O177 1s": 0.06, "Si150 2p": 0.12, "O251 1s": -0.38, "Si154 2p": 0.08, "Si149 2p": -0.13}}], "agreement_of_the_functionals_on_the_changes": {"margin": 0.1, "all methods": {"on_each_atom's_sign": {"agree": 1, "disagree": 0, "too_close_to_tell": 1}, "on_each_pair's_order": {"agree": 1, "disagree": 0}}, "r²SCAN against HSE06": {"on_each_atom's_sign": {"agree": 2, "disagree": 0}, "on_each_pair's_order": {"agree": 1, "disagree": 0}, "mean_difference": 0.01, "mean_absolute_difference_as_percent_of_the_mean_size": 3.8, "mean_absolute_difference_in_changes_between_atoms_as_percent_of_their_mean_size": 14.3}, "PBEsol against HSE06": {"on_each_atom's_sign": {"agree": 1, "disagree": 0, "too_close_to_tell": 1}, "on_each_pair's_order": {"agree": 1, "disagree": 0}, "mean_difference": 0.06, "mean_absolute_difference_as_percent_of_the_mean_size": 23.1, "mean_absolute_difference_in_changes_between_atoms_as_percent_of_their_mean_size": 71.4}}, "median minutes for one hole on 32 CPUs, with each functional starting from the last one's orbitals": {"PBEsol": 4.4, "r²SCAN": 6.2, "HSE06": 21.6}, "run_times": ["single points of the ground state in VASP, in PBEsol, then r²SCAN, then HSE06, 2 runs (258 to 261 atoms): 1,813 to 2,171 s each on 32 vCPUs (AMD EPYC, Intel Xeon).", "single points with a core hole in VASP, in PBEsol, then r²SCAN, then HSE06, 8 runs (258 to 261 atoms): 1,170 to 2,900 s each on 32 vCPUs (AMD EPYC, Intel Xeon)."]}